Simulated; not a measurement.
{"formula": "Nd3Ni13B2", "space_group": "P6/mmm", "property": "relaxed structure and ground state", "method": {"name": "optB88-vdW", "program": "VASP 6.6.1", "in_general": "The crystal is relaxed with density functional theory in VASP, a plane-wave PAW code, using optB88-vdW, a nonlocal van der Waals functional, with spin. DFT starts from a learned potential's guess (PET-MAD or PET-OMat) where that lies near the starting structure, and from the starting structure too where the guess goes far. A few collinear magnetic orders are tried wherever a moment survives, and the relaxation keeps the starting symmetry unless such an order lowers it. All this is at 0 K, for perfectly ordered crystals, without zero-point energy, spin–orbit coupling or a Hubbard U. VASP gives the energies, forces and stresses, and our own optimiser moves the atoms and the cell, with the stress corrected for the finite cutoff.", "caveats": ["Holding 4f in the core can leave false steps in formation energy against La and Lu, which keep it in the valence. We haven't measured them in optB88-vdW. A frozen 4f shell overstates the lanthanides' contraction. In our r²SCAN tests against measured cells, insulators' volumes were typically 2% too large with Pr or Nd and 1 to 2% too small with Dy to Tm, against 0.5% too large with Y, La or Lu.", "This functional's exchange is a GGA's, which makes a magnetic insulator's gap far too narrow, or closes it. In our test rev-vdW-DF2 gave NiCl₂ 1.0 eV, where HSE06 gave 4.2.", "Our PAW files hold the 4f electrons of Nd in the core, as those of a trivalent ion, so its 4f moments and levels are left out unless a method treats that shell by name."]}, "notes": ["Nd is calculated as trivalent, with its 4f electrons held in the core, so their moment and levels are left out.", "Holding 4f in the core can leave false steps in formation energy against La and Lu, which keep it in the valence. We haven't measured them in optB88-vdW. A frozen 4f shell overstates the lanthanides' contraction. In our r²SCAN tests against measured cells, insulators' volumes were typically 2% too large with Pr or Nd and 1 to 2% too small with Dy to Tm, against 0.5% too large with Y, La or Lu.", "This functional's exchange is a GGA's, which makes a magnetic insulator's gap far too narrow, or closes it. In our test rev-vdW-DF2 gave NiCl₂ 1.0 eV, where HSE06 gave 4.2."], "structure": {"cell": {"a": 5.029, "c": 10.934}, "sites": [["Nd", "1a", 0, 0, 0], ["Nd", "2e", 0, 0, 0.3285], ["Ni", "3g", 0.5, 0, 0.5], ["Ni", "4h", "1/3", "2/3", 0.3191], ["Ni", "6i", 0.5, 0, 0.1331], ["B", "2c", "1/3", "2/3", 0]], "relaxed_in": "optB88-vdW", "starting_structure": "a measured one from the Crystallography Open Database", "before_relaxation": {"space_group": "P6/mmm", "cell": {"a": 5.005, "c": 10.904}, "sites": [["Nd", "1a", 0, 0, 0], ["Nd", "2e", 0, 0, 0.328], ["Ni", "3g", 0.5, 0, 0.5], ["Ni", "4h", "1/3", "2/3", 0.323], ["Ni", "6i", 0.5, 0, 0.134], ["B", "2c", "1/3", "2/3", 0]]}}, "values": {"volume_Å3_per_atom": 13.3, "density_g_per_cm3": 8.44, "formation_energy_eV_per_atom": -0.397, "band_gap_eV": 0.0, "magnetic_order_without_4f_moments": "ferromagnetic", "net_spin_moment_without_4f_moments_μB_per_formula_unit": 1.13, "largest_atomic_spin_moment_without_4f_moments_μB": 0.24}, "measured": ["Measured at an unlisted temperature: a = 5.005 Å and c = 10.904 Å (Dopovidi Akademii Nauk Ukrains'koi RSR, Seriya A: Fiziko-Matematichni Ta Tekhnichni Nauki 43, 87, 1981; COD 1510785). The relaxed volume is 1.2% larger. In the measured cell, the relaxed fractional coordinates put every atom within 0.05 Å of its measured place."], "notes_on_the_results": {"notes": ["Relaxed Nd₃Ni₁₃B₂: space group P6/mmm, 18 atoms in the primitive cell, 13.30 Å³ per atom, 8.44 g/cm³", "Neighbours: Nd1 has 6 B at 2.90 Å, 12 Ni at 2.91 Å and 2 Nd at 3.59 Å. Nd2 has 18 Ni (6 at 2.91, 6 at 3.14 and 6 at 3.30 Å) and 2 Nd at 3.59 and 3.75 Å. Ni1 has 8 Ni (4 at 2.45 and 4 at 2.51 Å) and 4 Nd at 3.14 Å [icosahedron]. Ni2 has 9 Ni (3 at 2.45, 3 at 2.50 and 3 at 2.90 Å) and 3 Nd at 2.91 Å. Ni3 has 2 B at 2.06 Å (90° apart), 6 Ni (2 at 2.50 and 4 at 2.51 Å) and 4 Nd (2 at 2.91 and 2 at 3.30 Å) [1 more Ni at 2.91 Å]. B has 6 Ni at 2.06 Å and 3 Nd at 2.90 Å [BNi₆Nd₃ tricapped trigonal prism].", "Formation energy: −0.397 eV per atom, from double hcp Nd (space group P6_3/mmc), ferromagnetic fcc Ni (space group Fm-3m) and α-rhombohedral B (space group R-3m).", "Magnetism: undecided, since the lowest states are too close to rank with confidence. One has opposed spins and no net moment, and the results here are for another, which is ferromagnetic, with a net moment of 1.13 μB per formula unit (μ₀M = 0.055 T). The moments within atomic spheres, whose radii are about 0.4 of each atom's shortest bond and so grow with it, are Ni1 0.24, Ni2 0.14 μB. DFT often gives a metal weak moments that the real one lacks, so these may not be real. Nd's 4f moment is left out, since its 4f electrons are held in the core.", "No state is clearly lower than this one, of those found from six collinear starts. On the structure relaxed from parallel spins, rougher runs with fewer k-points give the states these energies in meV per magnetic atom, by the share of Ni1–Ni1 pairs that are opposed: all at 10.93 Å, −0.2; parallel, 0; no moments, +2.4. With the full k-points, and relaxed only where that promised a gain, the best other state lies 0.8 meV per magnetic atom lower. That is within these runs' error, and here parallel spins are shown. The atoms that count as magnetic here are 54% of the Ni.", "Band gap (optB88-vdW): none, so it is a metal. The density of states at the Fermi level, averaged over about 0.1 eV, is 0.74 per eV per atom. Its spin polarisation is 42%, in favour of the minority spin."]}, "run_times": {"this_calculation": ["The learned potential PET-OMat, first guess at the structure, which DFT may not use (18 atoms): 7 s on 4 vCPUs (AMD EPYC).", "VASP, optB88-vdW single point, 11 runs: from 86 s (18 atoms, 147 k-points, light settings) to 30 min (36 atoms, 96 k-points, spin-polarised, light settings) on 32 vCPUs, summing to 2.2 h.", "The learned potential PET-OMat, finite-difference Hessian to precondition DFT's relaxation (18 atoms): 10 s on 4 vCPUs (AMD EPYC).", "VASP, optB88-vdW relaxation (18 atoms, 108 k-points, spin-polarised, 3 steps): 17 min on 32 vCPUs (AMD EPYC).", "VASP, optB88-vdW single point with band energies (18 atoms, 256 k-points, bands at 72 k-points, spin-polarised): 21 min on 32 vCPUs (AMD EPYC).", "Together these used 91 vCPU-hours."]}}